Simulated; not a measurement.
{"formula": "Ca4Au2N", "space_group": "I4/mmm", "property": "plasma frequency and Fermi velocity", "method": {"name": "r²SCAN", "program": "The DFT code and BoltzTraP2 26.3.1", "known_error": "In our tests on 28 metals, its plasma frequencies missed the measured ones by 13% in the median and were mostly too high, most of all in the magnets Fe and FeSn, at 1.7 and 2.6 times the measured."}, "notes": ["BoltzTraP2 interpolated the bands from 117 irreducible k-points. The sums over the Fermi surface are at 300 K, without spin–orbit coupling. The plasma frequency is Drude's, unscreened. All electrons are taken to have one mean free path λ, which isn't calculated. Correlations that make electrons heavier are left out."], "values": {"plasma_frequency_eV": 2.87, "rms_fermi_velocity_1e5_m_per_s": 4.96, "resistivity_times_mean_free_path_1e-16_ohm_m2": 32.0, "lowest_plasma_frequency_eV": 2.49, "highest_plasma_frequency_eV": 3.04, "resistivity_times_mean_free_path_along_best_axis_1e-16_ohm_m2": 28.2, "resistivity_times_mean_free_path_along_worst_axis_1e-16_ohm_m2": 44.1}, "structure": {"cell": {"a": 4.731, "c": 15.097}, "sites": [["Ca", "4c", 0, 0.5, 0], ["Ca", "4e", 0, 0, 0.1627], ["Au", "4e", 0, 0, 0.3618], ["N", "2a", 0, 0, 0]], "relaxed_in": "r²SCAN", "starting_structure": "a calculated one from the Alexandria database"}, "ground_state": {"method": "r²SCAN", "program": "dft", "energy_above_hull_meV_per_atom": 45, "magnetic_order": "none"}, "notes_on_the_results": {"notes": ["The plasma frequency is 3.04 eV in the ab plane and 2.49 along c, with a root mean square of 2.87. On their own k-mesh, these sums have 0.31 states per eV and atom at the Fermi level.", "The resistivity times λ is 28.2 × 10⁻¹⁶ Ω m² in the ab plane and 44.1 along c, with a harmonic mean of 32.0."]}, "run_times": {"this_property": ["r²SCAN single point with band energies, 2 runs (7 atoms, 288 k-points): 13 s (bands at 48 k-points) and 15 s (bands at 117 k-points) on 4 vCPUs (AMD EPYC).", "r²SCAN single point with band energies (7 atoms, 288 k-points, bands at 320 k-points): 11 s on 16 vCPUs (AMD EPYC).", "BoltzTraP2, band interpolation and Boltzmann transport, 2 runs (7 atoms, 3 bands): 5 s (48 irreducible k-points) and 5 s (117 irreducible k-points) on 4 vCPUs (AMD EPYC).", "Together these used 5.5 vCPU-minutes."]}}